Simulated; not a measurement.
{"fragment": "CH3NHCH", "formula": "C2H5N", "face": "Co(0001)", "about": "Part of a network of reactions for the thermal atomic layer deposition of Co on itself. The slab was cut from the crystal at rev-vdW-DF2's lattice (a = 2.478, c = 4.003 Å), and is 6.0 Å thick, with its lowest 50% of atoms held. It's a magnet in rev-vdW-DF2, with up to 1.7 μB on an atom, and the learned potentials that proposed its structures take no spin. In rev-vdW-DF2's tests of this slab with Cl, CO and an adatom, a finer k-mesh than the energies' moved an energy of adsorption by up to 0.02 eV (1.2%), a wider cell (where the site was the same) by 0.01 eV (0.7%), and more held layers by 0.02 eV (0.9%), where the percentages are of those energies' mean size. r²SCAN+rVV10 makes the clean slab a stronger magnet than rev-vdW-DF2 does (1.80 μB an atom against 1.67), and can stand apart on it: counted from CH₄ and H₂, it puts a C atom 0.67 eV higher, against at most 0.13 on the pure metals without spin.", "method": "Plane-wave PAW DFT. rev-vdW-DF2 made the structures and vibrations, from starts that learned potentials proposed, and r²SCAN+rVV10, optB88-vdW and RPBE are single points on those structures. optB88-vdW is close kin to rev-vdW-DF2, so their agreement shows little, and RPBE has no dispersion, so it binds large fragments too weakly. A star marks what is adsorbed. Each fragment is alone in its cell on a clean face, where a film that grows is crowded and rough. Energies are electronic, with no zero-point energy unless they say so. The slab is Co64, with its lowest 32 atoms held, in a cell of 0.85 nm² by 22.5 Å, with a dipole correction. Its k-mesh is 2×2 shifted for structures and 3×3 shifted for energies, which are extrapolated from a Gaussian smearing of 0.2 eV. Each energy had a search for lower electronic states. rev-vdW-DF2's also tested for a magnet, and the other methods have spin only where it found one. Free molecules and solids were relaxed in rev-vdW-DF2 too, in cells and meshes of their own, and each method has one cutoff for them and the slab. Atoms count as bonded within 1.22 times the sum of their covalent radii plus 0.1 Å, and hollows of different stacking aren't told apart. Wavenumbers are with the slab held still, so by the reduced mass the stretch of a bond to one of its atoms is too low, by up to about half where that atom is much the lighter.", "search": "The learned potential PET-MAD relaxed 112 starts, which were made by docking it at random sites. It then tried 64 changes to the lowest. Another learned potential relaxed 144 more starts. DFT relaxed 5 of the proposed structures.", "known_errors": ["Against 9 binding energies of H, O and small molecules on Ru, Rh and Ir, derived from measurements, the mean absolute error was 0.33 eV (29% of the mean size) in rev-vdW-DF2, 0.49 (43%) in r²SCAN+rVV10, 0.33 (29%) in optB88-vdW and 0.29 (25%) in RPBE. In rev-vdW-DF2, all of them were too strong. RPBE's error is mostly that of NH₃ and two alkanes, which it binds too weakly or not at all. In rev-vdW-DF2, 7 differences between them of over 0.2 eV (0.61 on average) were 25% off, and 100% had the right sign. So rev-vdW-DF2 missed our pass mark (0.2 eV and 25%, with differences under 50% off and 85% right in sign). Trends between faces are barely tested. No measured case had a halogen, a precursor or a large ligand, or was on Mo or a compound.", "A random 75 early fragments were searched again, about three times as hard and from another seed. In rev-vdW-DF2 that found a state over 0.1 eV lower (3% of a mean formation energy) in 6 of them, by at most 0.8 eV. The larger ones among them had had about 50 to 65 starts on PET-MAD, where later ones have 112."], "first_starts_that_became_something_else_on_PET-MAD": {"CH3NHC* + H*": 30}, "formation_energy_eV": {"reaction": "2 CH4(g) + NH3(g) → CH3NHCH* + 3 H2(g)", "rev-vdW-DF2": 1.75, "r²SCAN+rVV10": 2.06, "optB88-vdW": 1.81, "RPBE": 3.07, "range": "1.32 eV, 61% of their mean size (0.31 eV without RPBE)", "signs": "agree"}, "in_rev-vdW-DF2": {"bonded": "C to 3 Co; N to 1 Co", "bonds_to_the_slab_Å": {"C1–Co(s)": [1.9, 2.01, 2.02], "N3–Co(s)": [2.07]}, "own_bonds_Å": {"C1–H2": 1.15, "C1–N3": 1.41, "N3–H4": 1.02, "N3–C5": 1.47, "C5–H6": 1.1, "C5–H7": 1.1, "C5–H8": 1.1}, "bader_charge_e": -0.3, "bader_charges_e": {"C1": -0.09, "H2": 0.01, "N3": -1.03, "H4": 0.4, "C5": 0.31, "H6": 0.04, "H7": 0.04, "H8": 0.02}, "work_function_eV": {"clean": 5.21, "with_it": 4.05}, "d_band_centre_of_the_bonded_atoms_when_clean_eV": -1.39, "moment_of_the_cell_μB": {"clean": 106.89, "with_it": 105.33}, "largest_move_of_a_slab_atom_Å": 0.12, "wavenumbers_cm-1": "90 111 170 228 260 311 340 552 651 721 934 1079 1095 1149 1238 1377 1397 1430 1443 2438 2931 3006 3035 3380", "poses_and_their_eV_above_it_on_the_structures_mesh": [["C to 3 Co; N to 1 Co", 0.0], ["C to 3 Co; N to 1 Co", 0.02], ["C to 3 Co; H to 1 Co; N to 1 Co", 0.1], ["C to 2 Co; N to 1 Co", 0.12]], "structure_Å": "C1 0.00 0.00 1.38; H2 0.11 1.06 1.83; N3 -0.95 -0.73 2.13; H4 -0.66 -1.68 2.36; C5 -1.77 -0.09 3.17; H6 -2.64 -0.73 3.38; H7 -2.13 0.87 2.79; H8 -1.19 0.07 4.09; Co(s) -1.40 -0.72 0.11; Co(s) 1.16 -0.73 0.08; Co(s) -0.14 1.47 0.03"}, "run_times": ["a search for a fragment's poses with the learned potential PET-MAD (72 atoms): 475 s on 16 vCPUs (AMD EPYC).", "relaxations with a learned potential, and not DFT (72 atoms): 18 s on one shared H100.", "rev-vdW-DF2 relaxation of a slab, 6 runs (64 to 72 atoms): 82 to 588 s each on 16 vCPUs (AMD EPYC, Intel Xeon).", "rev-vdW-DF2 single point on a slab, with a search for lower electronic states, 3 runs (64 to 72 atoms): 137 to 294 s each on 16 vCPUs (AMD EPYC, Intel Xeon).", "r²SCAN+rVV10 single point on a slab, with a search for lower electronic states, 2 runs (64 to 72 atoms): 241 to 538 s each on 16 vCPUs (AMD EPYC, Intel Xeon).", "optB88-vdW single point on a slab, with a search for lower electronic states, 2 runs (64 to 72 atoms): 173 to 277 s each on 16 vCPUs (AMD EPYC, Intel Xeon).", "RPBE single point on a slab, with a search for lower electronic states, 2 runs (64 to 72 atoms): 124 to 271 s each on 16 vCPUs (AMD EPYC, Intel Xeon).", "rev-vdW-DF2 force constants of an adsorbate by finite differences in the DFT code, 2 runs (72 atoms): 468 to 513 s each on 16 vCPUs (AMD EPYC)."]}